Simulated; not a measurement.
{"step": "SiCl2F* → SiCl2* + F*", "face": "CoSi₂(111)", "about": "Part of a network of reactions for the thermal atomic layer deposition of CoSi2 on itself. The slab was cut from the crystal at rev-vdW-DF2's lattice (a = 5.349 Å), and is 10.7 Å thick, with its lowest 50% of atoms held and Si outermost. In rev-vdW-DF2 it had the lowest surface energy of 18 endings of 9 low-index faces that aren't polar, each in its smallest cell, at chemical potentials midway between those of the film's equilibria with its two neighbouring solids. In rev-vdW-DF2's tests of this slab with Cl, CO and an adatom, a finer k-mesh than the energies' moved an energy of adsorption by up to 0.02 eV (1.6%), a wider cell (where the site was the same) by 0.01 eV (1.2%), and more held layers by 0.09 eV (7.5%), where the percentages are of those energies' mean size.", "method": "Plane-wave PAW DFT in our DFT code. rev-vdW-DF2 made the structures and vibrations, from starts that learned potentials proposed, and r²SCAN+rVV10, optB88-vdW and RPBE are single points on those structures. optB88-vdW is close kin to rev-vdW-DF2, so their agreement shows little, and RPBE has no dispersion, so it binds large fragments too weakly. A star marks what is adsorbed. Each fragment is alone in its cell on a clean face, where a film that grows is crowded and rough. Energies are electronic, with no zero-point energy unless they say so. The slab is Co36Si72, with its lowest 54 atoms held, in a cell of 1.12 nm² by 27.5 Å, with a dipole correction. Its k-mesh is 2×2 shifted for structures and 3×3 shifted for energies, which are extrapolated from a Gaussian smearing of 0.2 eV. Each energy had a search for lower electronic states. rev-vdW-DF2's also tested for a magnet, and the other methods have spin only where it found one. Wavenumbers are with the slab held still, so by the reduced mass the stretch of a bond to one of its atoms is too low, by up to about half where that atom is much the lighter. Reactants and products are each at their lowest found, and apart, from runs that aren't among those timed here. Atoms count as bonded within 1.22 times the sum of their covalent radii plus 0.1 Å, and hollows of different stacking aren't told apart.", "search": "The learned potential PET-MAD began 18 scans and 40 guesses with the bonds half made, and refined the lowest, which it also tried at 24 other places. Another learned potential climbed from 32 copies of the lowest tops. DFT tried 2 of the lowest paths, and a lower one may exist. Moves between sites and conformers are taken to be faster than the step. One calculator jumped between all these structures, which is the likely cause of any warning on its trajectory's energy.", "known_errors": ["Against 15 barriers of small molecules on Ru, Rh, Ir and NiAl, derived from measurements (three are those of functionals that match molecular beams, one of them RPBE), the mean absolute error was 0.41 eV (46% of the mean size) in rev-vdW-DF2, 0.50 (55%) in r²SCAN+rVV10, 0.35 (39%) in optB88-vdW and 0.16 (18%) in RPBE. On average rev-vdW-DF2 put the 7 from the gas 0.56 eV (77%) too low, the 5 splittings on the surface 0.29 eV (31%) too low and the 3 recombinations 0.28 eV (22%) too high. In rev-vdW-DF2, 29 differences between them of over 0.2 eV (0.87 on average) were 58% off, and 86% had the right sign. So rev-vdW-DF2 missed our pass mark (0.2 eV and 25%, with differences under 50% off and 85% right in sign). RPBE met it. Trends between faces are barely tested. No measured case had a halogen, a precursor or a large ligand, or was on Mo or a silicide.", "A random 162 steps were searched again on PET-MAD alone, about three times as hard and from another seed. In rev-vdW-DF2 its top was over 0.1 eV lower (about 14% of a typical barrier) in 24, and that much higher in 11. Only 10 of the lower ones were converged saddles that lead to the products, and those were at most 0.5 eV lower.", "As a test of the program alone, VASP made r²SCAN+rVV10 single points on the same structures for 1099 steps of smaller fragments without spin. Its barriers differed from our DFT code's by a mean 0.004 eV (0.6% of their mean size), and by at most 0.03."], "outcome": "The top is a saddle that was converged on DFT's forces, with a negative curvature along its mode. DFT relaxations from its two sides gave the structures before and after it. Those could stop at 0.05 eV/Å, so either may be a shelf and no true minimum.", "top_above_the_reactants_eV": {"rev-vdW-DF2": 0.59, "r²SCAN+rVV10": 0.59, "optB88-vdW": 0.62, "RPBE": 0.58, "range": "0.04 eV, 7% of their mean size (0.03 eV without RPBE)"}, "reaction_energy_eV": {"rev-vdW-DF2": 0.34, "r²SCAN+rVV10": 0.28, "optB88-vdW": 0.36, "RPBE": 0.29, "range": "0.08 eV, 25% of their mean size (0.08 eV without RPBE)", "signs": "agree"}, "rates": {"about": "By transition-state theory, at kT/h over the highest in free energy of the top and the two sides, with no tunnelling, diffusion or count of equivalent paths. Where two fragments meet, a constant is per site, and is to be multiplied by both coverages. The adsorbate's atoms vibrate harmonically on a rigid slab, with imaginary modes and those under 50 cm⁻¹ raised to that, which understates the entropy of what is loosely bound.", "°C": [200, 300, 400], "forward": {"rev-vdW-DF2_zero_point_change_to_the_top_eV": -0.03, "rev-vdW-DF2_prefactor_over_the_top_at_300_°C_per_s": "3.8e+12", "log10_rate_constant_per_s": {"rev-vdW-DF2": [6.6, 7.6, 8.4], "r²SCAN+rVV10": [6.6, 7.6, 8.4], "optB88-vdW": [6.3, 7.4, 8.2], "RPBE": [6.7, 7.7, 8.5], "range": [0.4, 0.3, 0.3], "range_without_RPBE": [0.3, 0.2, 0.2]}}, "backward": {"rev-vdW-DF2_zero_point_change_to_the_top_eV": -0.01, "rev-vdW-DF2_prefactor_over_the_top_at_300_°C_per_s": "2.2e+12", "log10_rate_constant_per_s": {"rev-vdW-DF2": [9.8, 10.2, 10.5], "r²SCAN+rVV10": [9.1, 9.7, 10.1], "optB88-vdW": [9.8, 10.2, 10.5], "RPBE": [9.3, 9.9, 10.2], "range": [0.7, 0.5, 0.4], "range_without_RPBE": [0.7, 0.5, 0.4]}}}, "in_rev-vdW-DF2": {"apart": {"SiCl2F*": "Si to 1 Co and 2 Si", "SiCl2*": "Si to 1 Co and 1 Si", "F*": "F to 1 Si"}, "along_the_path": {"before": {"eV_against_the_top_on_the_structures_mesh": -0.59, "parting_F1–Si2_Å": 1.62, "bonded": "Si to 1 Co and 2 Si"}, "top": {"eV_against_the_top_on_the_structures_mesh": 0.0, "parting_F1–Si2_Å": 2.41, "bonded": "F to 1 Si; Si to 1 Co and 2 Si"}, "after": {"eV_against_the_top_on_the_structures_mesh": -0.13, "parting_F1–Si2_Å": 3.13, "bonded": "F to 1 Si; Si to 1 Co and 1 Si"}}, "at_the_top": {"bonds_to_the_slab_Å": {"F1–Si(s)": [1.69], "Si2–Co(s)": [2.16], "Si2–Si(s)": [2.67, 2.79]}, "own_bonds_Å": {"Si2–Cl3": 2.07, "Si2–Cl4": 2.07}, "bader_charge_e": -0.61, "bader_charges_e": {"F1": -0.87, "Si2": 1.67, "Cl3": -0.71, "Cl4": -0.71}, "work_function_eV": {"clean": 5.15, "with_it": 5.22}, "d_band_centre_of_the_bonded_atoms_when_clean_eV": -1.26, "largest_move_of_a_slab_atom_Å": 0.26, "wavenumbers_cm-1": "91i 41 56 76 122 140 159 198 256 509 522 542", "structure_Å": "F1 0.00 0.00 1.79; Si2 2.31 0.70 1.71; Cl3 2.63 -0.97 2.89; Cl4 2.25 2.22 3.11; Si(s) 0.18 -0.10 0.11; Co(s) 2.18 0.98 -0.43; Si(s) 4.19 -0.11 0.00"}}, "run_times": ["a search for a fragment's poses with the learned potential PET-MAD (112 atoms): 362 s on 16 vCPUs (AMD EPYC).", "a search for a step's saddles with the learned potential PET-MAD (112 atoms): 972 s on 16 vCPUs (AMD EPYC).", "rev-vdW-DF2 search for a saddle and its ends in our DFT code, with the learned potential PET-MAD choosing the steps, 2 runs (112 atoms): 503 to 1,500 s each on 16 vCPUs (AMD EPYC, Intel Xeon).", "rev-vdW-DF2 relaxation of a slab in our DFT code (108 atoms): 32 s on 16 vCPUs (AMD EPYC).", "rev-vdW-DF2 single point on a slab in our DFT code, with a search for lower electronic states, 3 runs (108 to 112 atoms): 19 to 516 s each on 16 vCPUs (AMD EPYC, Intel Xeon).", "r²SCAN+rVV10 single point on a slab in our DFT code, with a search for lower electronic states, 2 runs (108 to 112 atoms): 115 to 331 s each on 16 vCPUs (AMD EPYC, Intel Xeon).", "optB88-vdW single point on a slab in our DFT code, with a search for lower electronic states, 2 runs (108 to 112 atoms): 45 to 150 s each on 16 vCPUs (AMD EPYC, Intel Xeon).", "RPBE single point on a slab in our DFT code, with a search for lower electronic states, 2 runs (108 to 112 atoms): 34 to 49 s each on 16 vCPUs (AMD EPYC).", "searches for saddles and their ends with a learned potential, and not DFT (112 atoms): 21 s on one shared H100.", "rev-vdW-DF2 force constants of an adsorbate by finite differences in our DFT code (112 atoms): 400 s on 16 vCPUs (AMD EPYC)."]}